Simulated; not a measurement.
{"formula": "ScAuSn", "space_group": "F-43m", "property": "Seebeck coefficient against doping and temperature", "of": {"carriers": "holes"}, "method": {"name": "Boltzmann equation at a constant relaxation time, on r²SCAN's bands with spin–orbit coupling", "program": "The DFT code and BoltzTraP2 26.3.1", "known_error": "In our tests on six undoped semimetals at 300 K, it had the wrong sign in four, and missed the measured coefficients by 9 to 177 μV/K. In later tests with the DFT code on ScAs and WSi₂, whose bands overlap by over 1 eV, it had the right signs, and missed their small coefficients by up to 7 μV/K. In our tests on 18 doped crystals with gaps under 1 eV in r²SCAN, it missed 76 measured coefficients by 24 μV/K in the median, and nine in ten by under 100."}, "notes": ["BoltzTraP2 interpolated the bands from 134 k-points that symmetry leaves distinct, and misses further points near the edges by about 1 meV.", "Each mass is that of one parabolic band with as many holes and the same conductivity or Seebeck coefficient. Those are of the holes alone, and count the undoped crystal's own among them.", "While one sign of carrier conducts, the coefficient depends on how the relaxation time changes with energy, and not on its length. The second set of values has scattering in proportion to the density of states, which in doped crystals missed measurements by more, nearly always falling short, and sometimes had the wrong sign.", "Doping only moves the Fermi level in the static crystal's bands, which is crude at 10²¹ per cm³. Phonon drag and polarons are left out, and whether the crystal can be so doped or so heated isn't calculated.", "The remaining notes are on the crystal's structure and ground state.", "In an intermetallic compound, boride, carbide or silicide of a transition metal, the gap in r²SCAN can be too wide as well as too narrow.", "With spin–orbit coupling a gap in r²SCAN is usually too narrow, so it needn't be nearer the real one than the gap without."], "caution": "Some of these results are doubtful; see the notes after them.", "structure": {"cell": {"a": 6.464}, "sites": [["Sc", "4a", 0, 0, 0], ["Au", "4c", 0.25, 0.25, 0.25], ["Sn", "4b", 0.5, 0.5, 0.5]], "relaxed_in": "r²SCAN", "starting_structure": "a measured one from the Crystallography Open Database"}, "values": {"net_doping_per_cm3": [1e+18, 1e+19, 1e+20, 1e+21], "seebeck_coefficient_microvolt_per_K": {"300 K": [4, 158, 118, 31], "600 K": [-23, 4, 138, 61], "900 K": [-26, -16, 71, 90]}, "seebeck_coefficient_with_scattering_by_density_of_states_microvolt_per_K": {"300 K": [105, 172, 84, 13], "600 K": [55, 70, 115, 28], "900 K": [41, 46, 85, 45]}, "conductivity_over_relaxation_time_1e18_per_ohm_m_s": {"300 K": [0.56, 0.74, 4.9, 41], "600 K": [3.4, 3.4, 5.6, 40], "900 K": [8.0, 7.9, 8.8, 39]}, "undoped_seebeck_coefficient_microvolt_per_K": {"300 K": -22, "600 K": -26, "900 K": -27}, "undoped_seebeck_coefficient_with_scattering_by_density_of_states_microvolt_per_K": {"300 K": 88, "600 K": 53, "900 K": 40}, "undoped_conductivity_over_relaxation_time_1e18_per_ohm_m_s": {"300 K": 0.55, "600 K": 3.4, "900 K": 8.0}, "undoped_carriers_of_each_sign_per_cm3": {"300 K": 5.6e+18, "600 K": 3.6e+19, "900 K": 8.8e+19}, "fermi_level_below_the_valence_band_top_eV": {"300 K": [-0.03, -0.01, 0.07, 0.34], "600 K": [-0.02, -0.02, 0.05, 0.33], "900 K": [-0.01, -0.01, 0.04, 0.32]}, "conductivity_mass_in_electron_masses": {"300 K": [0.56, 0.56, 0.57, 0.69], "600 K": [0.59, 0.59, 0.6, 0.7], "900 K": [0.62, 0.62, 0.63, 0.72]}, "seebeck_mass_in_electron_masses": {"300 K": [0.95, 0.95, 0.96, 1.0], "600 K": [0.97, 0.97, 0.97, 1.0], "900 K": [0.99, 0.99, 0.99, 1.1]}, "highest_power_factor_over_relaxation_time_1e10_W_per_m_K2_s": {"300 K": 6.9, "600 K": 18, "900 K": 32}, "doping_at_that_power_factor_per_cm3": {"300 K": 9e+19, "600 K": 3e+20, "900 K": 9e+20}, "seebeck_coefficient_at_that_power_factor_microvolt_per_K": {"300 K": 125, "600 K": 107, "900 K": 96}, "with_a_coefficient_of_at_least_100_microvolt_per_K": {"highest_power_factor_over_relaxation_time_1e10_W_per_m_K2_s": {"900 K": 32}, "doping_at_that_power_factor_per_cm3": {"900 K": 8e+20}, "seebeck_coefficient_at_that_power_factor_microvolt_per_K": {"900 K": 101}}, "gap_of_these_bands_eV": 0.1}, "ground_state": {"method": "r²SCAN", "program": "dft", "energy_above_hull_meV_per_atom": 0, "magnetic_order": "none"}, "notes_on_the_results": {"notes": ["The undoped crystal's own electrons and holes change the coefficient by 10 μV/K or more up to 10¹⁹ per cm³ at 300 K, up to 10²⁰ at 600 K and up to 10²⁰ at 900 K, and the second set's often at heavier doping and lower temperature too. Those values, of which some even have their sign reversed, hang on the gap, and on giving electrons and holes the same relaxation time. r²SCAN usually makes a gap too narrow. HSE06 gives these bands a gap of 0.17 eV.", "The bands have a gap of 0.10 eV, against a gap of 0.23 eV without spin–orbit coupling. A narrow gap or an overlap can change much with the method, and these results with it.", "Within 0.3 eV of their top, the valence bands have maxima at Γ (one valley, shared by 2 bands).", "The undoped values hang on the gap, and the coefficient above all on the assumption that electrons and holes have the same relaxation time. At 300, 600 and 900 K the two sets disagree even in its sign, so the bands alone don't settle it.", "The highest power factor is sought among the dopings of 10¹⁷ to 10²¹ per cm³ that give the coefficient the carriers' own sign, and leave the Fermi level within 0.5 eV of the gap. At 900 K its coefficient is under 100 μV/K in size, so the carriers' own conduction of heat would leave a poor thermoelectric."]}, "run_times": {"this_property": ["r²SCAN+SOC single point with band energies, 4 runs (3 atoms, 7×7×7 k-mesh): from 9 s (bands at 6 k-points) to 15 s (bands at 79 k-points) on 4 vCPUs (AMD EPYC), summing to 49 s.", "BoltzTraP2, band interpolation and Boltzmann transport (3 atoms, 10 bands, 134 irreducible k-points): 13 s on 4 vCPUs (Intel Xeon).", "BoltzTraP2, band interpolation and search for valleys (3 atoms, 10 bands, 134 irreducible k-points): 9 s on 4 vCPUs (Intel Xeon).", "Together these used 4.7 vCPU-minutes."]}}